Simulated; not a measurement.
{"formula": "RbBiZnSe3", "space_group": "P2_1/m", "property": "Bader charges", "method": {"name": "r²SCAN+rVV10, with Bader's analysis of the density", "program": "our DFT code", "known_error": "In our tests on over 100 crystals, our DFT code's and VASP's mean charges of an element differed by 0.01 e in the median, and by about 0.3 e at most, in perchlorates, where our DFT code's match a calculation with all the electrons."}, "notes": ["Sites are numbered by element in the order of the structure's list, and are given only where an element's atoms differ by 0.05 e or more.", "A Bader charge is not an oxidation state: in a salt it's usually smaller, and in an alloy it also counts how the atoms share the space.", "Our own script averages the atoms' charges, and gives any maximum of the density on a bond between two like atoms of a non-metal or metalloid to those atoms.", "The values leave out spin–orbit coupling.", "The remaining notes are on the crystal's structure and ground state.", "Without spin–orbit coupling, the gap in r²SCAN+rVV10 of a compound of Pb, Bi or Po can be far wider than the real one, as it is in PbTe and Bi₂Te₃.", "With spin–orbit coupling a gap in r²SCAN+rVV10 is usually too narrow, so it needn't be nearer the real one than the gap without."], "values": {"mean_charges_e": {"Rb": 0.81, "Bi": 1.18, "Zn": 0.77, "Se": -0.92}, "charges_of_unlike_sites_e": {"Se1": -0.92, "Se2": -0.88, "Se3": -0.96}, "mean_basin_volumes_Å3": {"Rb": 28.1, "Bi": 23.5, "Zn": 14.3, "Se": 36.5}}, "structure": {"cell": {"a": 9.471, "b": 4.166, "c": 9.737, "beta": 106.75}, "sites": [["Rb", "2e", 0.1952, 0.25, 0.2388], ["Bi", "2e", 0.6648, 0.25, 0.1322], ["Zn", "2e", 0.0835, 0.25, 0.6088], ["Se", "2e", 0.118, 0.25, 0.8667], ["Se", "2e", 0.5474, 0.25, 0.8372], ["Se", "2e", 0.813, 0.25, 0.4721]], "relaxed_in": "r²SCAN+rVV10", "starting_structure": "a calculated one from the Alexandria database"}, "ground_state": {"method": "r²SCAN+rVV10", "program": "our DFT code", "energy_above_hull_meV_per_atom": 26, "magnetic_order": "none"}, "notes_on_the_results": {"notes": ["The basins leave out 5% of the cell, where the density is under 0.001 electrons per bohr³."]}, "run_times": {"this_property": ["Our DFT code, r²SCAN+rVV10 single point with Bader charges (12 atoms, 100 k-points): 13 s on 16 vCPUs (Intel Xeon)."]}}